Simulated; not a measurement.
{"formula": "CsAg2InCl6", "space_group": "R3", "property": "orbital make-up of the electronic states", "method": {"name": "r²SCAN+rVV10, with Löwdin's projections of the states", "program": "our DFT code", "known_error": "In our tests on 61 crystals, our DFT code and VASP agreed within 0.05 eV on a centre and 1 point on a share nine times in ten, but another choice of orbitals often changes a share by 10 to 60% of itself, and typically moves a centre by 0.1 eV, or by 0.3 for an early metal's d and 0.7 for a metal's p."}, "notes": ["Our DFT code projects the states on free atoms' orbitals, made orthogonal by Löwdin's method, and our own script averages over energy, so counts and shares are approximate.", "A shell's centre is the mean energy of the middle 80% of its filled states, over all its element's atoms, and its marks are the means around their 10% and 90% points. Its count includes its share of the bonds, so a formally empty shell has one too.", "Energies are from the valence-band top, and states are counted down to −12 eV, or −17 for Cs 5p, In 5s, In 5p and Cl 3p. A shell may have gaps between its marks, so its centre is a mean and needn't be a level. Weight in a distant band can pull a mark far out, and the centre too.", "The shares of the highest filled and the lowest empty state are means over any states that are degenerate with them. Those within 0.3 eV can differ, since a flatter band nearby can outweigh that state.", "The empty d shell of Cs isn't projected on, so the other atoms' shares take in part of that weight.", "These states are calculated without spin–orbit coupling, which would split Cs 5p and In 5p.", "The remaining notes are on the crystal's structure and ground state.", "r²SCAN+rVV10 puts Cu's and Ag's filled d levels too high, so such a compound's gap is typically 1 to 2 eV too narrow, and can close."], "caution": "Some of these results are doubtful; see the notes after them.", "structure": {"cell": {"a": 6.921, "c": 19.296}, "sites": [["Cs", "3a", 0, 0, 0], ["Ag", "3a", 0, 0, 0.201], ["Ag", "3a", 0, 0, 0.7336], ["In", "3a", 0, 0, 0.5446], ["Cl", "9b", 0.0176, 0.3168, 0.4719], ["Cl", "9b", 0.135, 0.7924, 0.295]], "relaxed_in": "r²SCAN+rVV10", "starting_structure": "a calculated one from the Alexandria database"}, "values": {"filled_shells": {"Cs 5p": {"electrons_per_atom": 6.0, "centre_eV": -7.12, "lower_mark_eV": -7.2, "upper_mark_eV": -6.5}, "Ag 4d": {"electrons_per_atom": 9.9, "centre_eV": -1.9, "lower_mark_eV": -3.5, "upper_mark_eV": -0.7}, "In 5s": {"electrons_per_atom": 0.8, "centre_eV": -7.12, "lower_mark_eV": -15.4, "upper_mark_eV": -4.8}, "In 5p": {"electrons_per_atom": 1.4, "centre_eV": null, "lower_mark_eV": null, "upper_mark_eV": -2.8}, "Cl 3p": {"electrons_per_atom": 5.5, "centre_eV": -2.72, "lower_mark_eV": -4.5, "upper_mark_eV": -1.1}}, "shares_within_0.3_eV_of_the_valence_band_top_percent": {"Cl 3p": 51, "Ag 4d": 47, "the rest": 1}, "shares_within_0.3_eV_of_the_conduction_band_bottom_percent": {"In 5s": 29, "Cl 3p": 17, "In 5p": 2, "Ag 4d": 1, "the rest": 52}, "shares_of_the_highest_filled_state_percent": {"Cl 3p": 53, "Ag 4d": 46, "the rest": 1}, "shares_of_the_lowest_empty_state_percent": {"In 5s": 25, "Cl 3p": 12, "In 5p": 2, "the rest": 61}}, "ground_state": {"method": "r²SCAN+rVV10", "program": "our DFT code", "energy_above_hull_meV_per_atom": 60, "magnetic_order": "none"}, "notes_on_the_results": {"notes": ["Part of In 5p lies far down, among the s bands, which pull its lower mark down to −15.1 eV, and can pull its centre too, which comes out at −8.27 eV, so neither is given as a value.", "The highest energy at which Cs 5p holds most of the states is −6.97 eV, and the next band begins 0.90 eV above that.", "The rest of the states lies in shells that aren't named, such as most elements' outer s, or in no orbital, as between the atoms. At the conduction-band bottom it is so large that the named shells are a poor description. Most metals' empty p shells aren't projected on, so their neighbours' counts and shares take in part of that weight."]}, "run_times": {"this_property": ["Our DFT code, r²SCAN+rVV10 single point with density of states (10 atoms, 5×5×5 k-mesh, 10×10×10 k-mesh for the density of states): 41 s on 16 vCPUs (Intel Xeon)."]}}